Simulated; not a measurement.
{"material": "amorphous Al₀.₆Sc₀.₄O₁.₂₉N₀.₁₄ on GaN", "family": "amorphous insulators on GaN and silicon carbide", "design": {"channel": "GaN", "host": "Al", "guest": "Sc", "share": 0.4, "nitrogen": 0.1}, "what": "one periodic stack of amorphous Al₀.₆Sc₀.₄O₁.₂₉N₀.₁₄ and GaN(0001), with two interfaces", "formula": "Al30Ga120Sc20H18N128O72", "method": "Quenched from the melt with the learned potential PET-MAD, and partly relaxed in r²SCAN with the channel's inner planes held. The barriers use this stack's line-up, HSE06 edges for the channel, and dielectric-dependent PBE0 edges for the vibrating glass. The channel is two mirrored halves, whose backs are capped with hydrogen and face each other across a gap.", "check_against_measurements": {"summary": "Barriers for holes were compared with 18 photoemission values from three groups, mostly of simple oxides on GaN. A change of insulator within one group's values was 0.63 eV off, against 1.03 eV for predicting no change, but among the metal oxides alone it was hardly better than predicting no change. Barriers for electrons failed the same check (1.6 eV off, no better than no change), and oxynitrides, the interface's own dipole and the other properties are unchecked.", "properties": {"barrier for holes": {"bar": "missed, with an error in a change of 0.63 eV, where 0.5 was allowed and predicting no change gives 1.03", "least_change_taken_as_resolved": "0.65 eV"}}, "failed": {"barrier for electrons": "an error in a change of 1.63 eV, against a bar of 0.50 and 1.60 for predicting no change"}}, "known_limit": "Against 12 measured cases on GaN and SiC, ten of this method's conduction edges were within about 0.8 eV, as often high as low. MgO's was about 3 eV too low, and that of an oxide of Al and Ti 1.5 eV too high. So a change in the barrier for electrons between insulators was no better than predicting none.", "caveats": ["By our own rule, a cell is partly crystallised if its cations' strongest Bragg peak is over half a perfect crystal's. Glassy ones have 0.15 to 0.4 of it, and some lie between.", "The hybrid's gaps of these glasses can miss those of real films by about 2 eV either way. Silica's is 9.9 eV against a measured 8.9 (Afanas'ev and Stesmans, 2000), and MgO's barriers on GaN are 2.3 eV for holes and 0.1 for electrons, against a measured 1.2 and 2.8 (Supardan and colleagues, 2019)."], "against_photoemission": "This very pair wasn't compared. In the check's Al₂O₃ on GaN, the insulator's conduction edge over the channel's valence edge is 0.13 eV above the median of 3 series of measurements (whose values span 0.8 eV), and the barrier for holes is within 0.1 eV of the median of 2 series of measurements (whose values span 0.8 eV). In the check's Al₀.₆₄Ti₀.₃₆O₁.₆₈ on GaN, the insulator's conduction edge over the channel's valence edge is 1.55 eV above one group's measured value, and the barrier for holes is 0.66 eV above one group's measured value. Nitrogen moves the valence edge, and this design may miss by another amount.", "quench_ps": 13.8, "partly_crystallised": false, "strongest_bragg_peak_of_the_cations": 0.243, "barriers_ev": {"electrons": 2.728, "holes": 0.046}, "r2scan_gap_at_one_k_point_ev": 1.016, "largest_force_left_ev_angstrom": 0.072, "structure_from_learned_potential": {"lattice_angstrom": [[9.567, 5.524, 0.0], [-9.567, 5.524, 0.0], [0.0, 0.0, 46.673]], "sites_fractional": [["Ga", 0.9959, 0.496, 0.6023], ["Ga", 0.1625, 0.8249, 0.5996], ["Ga", 0.002, 0.9948, 0.6005], ["Ga", 0.1676, 0.3307, 0.6032], ["Ga", 0.3309, 0.6707, 0.6012], ["Ga", 0.3299, 0.1603, 0.6017], ["Ga", 0.4966, 0.4999, 0.6045], ["Ga", 0.6656, 0.8324, 0.5996], ["Ga", 0.5055, 0.0056, 0.6048], ["Ga", 0.668, 0.3348, 0.5993], ["Ga", 0.832, 0.6636, 0.5997], ["Ga", 0.8337, 0.1649, 0.6004], ["N", 0.1612, 0.6599, 0.5864], ["N", 0.333, 0.995, 0.5886], ["N", 0.1662, 0.1641, 0.588], ["N", 0.3313, 0.4993, 0.5886], ["N", 0.5017, 0.8392, 0.5874], ["N", 0.4954, 0.332, 0.5889], ["N", 0.6635, 0.6629, 0.5878], ["N", 0.8359, 0.9988, 0.5879], ["N", 0.6689, 0.1671, 0.5873], ["N", 0.8343, 0.4988, 0.5862], ["N", 0.9994, 0.8301, 0.5863], ["N", 0.0005, 0.3309, 0.5881], ["Ga", 0.1659, 0.6653, 0.5452], ["Ga", 0.3341, 0.9994, 0.5462], ["Ga", 0.1669, 0.1671, 0.5459], ["Ga", 0.3332, 0.4997, 0.5465], ["Ga", 0.4996, 0.8346, 0.5459], ["Ga", 0.499, 0.3339, 0.5462], ["Ga", 0.6655, 0.6652, 0.5457], ["Ga", 0.8338, 1.0, 0.5455], ["Ga", 0.6664, 0.1659, 0.5456], ["Ga", 0.8344, 0.5, 0.545], ["Ga", 0.0001, 0.8329, 0.5449], ["Ga", 0.0008, 0.3337, 0.5461], ["N", 0.0, 0.5, 0.5318], ["N", 0.1667, 0.8333, 0.5318], ["N", 0.0, 0.0, 0.5318], ["N", 0.1667, 0.3333, 0.5318], ["N", 0.3333, 0.6667, 0.5318], ["N", 0.3333, 0.1667, 0.5318], ["N", 0.5, 0.5, 0.5318], ["N", 0.6667, 0.8333, 0.5318], ["N", 0.5, 0.0, 0.5318], ["N", 0.6667, 0.3333, 0.5318], ["N", 0.8333, 0.6667, 0.5318], ["N", 0.8333, 0.1667, 0.5318], ["Ga", 0.0, 0.5, 0.4899], ["Ga", 0.1667, 0.8333, 0.4899], ["Ga", 0.0, 0.0, 0.4899], ["Ga", 0.1667, 0.3333, 0.4899], ["Ga", 0.3333, 0.6667, 0.4899], ["Ga", 0.3333, 0.1667, 0.4899], ["Ga", 0.5, 0.5, 0.4899], ["Ga", 0.6667, 0.8333, 0.4899], ["Ga", 0.5, 0.0, 0.4899], ["Ga", 0.6667, 0.3333, 0.4899], ["Ga", 0.8333, 0.6667, 0.4899], ["Ga", 0.8333, 0.1667, 0.4899], ["N", 0.1667, 0.6667, 0.4761], ["N", 0.3333, 1.0, 0.4761], ["N", 0.1667, 0.1667, 0.4761], ["N", 0.3333, 0.5, 0.4761], ["N", 0.5, 0.8333, 0.4761], ["N", 0.5, 0.3333, 0.4761], ["N", 0.6667, 0.6667, 0.4761], ["N", 0.8333, 1.0, 0.4761], ["N", 0.6667, 0.1667, 0.4761], ["N", 0.8333, 0.5, 0.4761], ["N", 0.0, 0.8333, 0.4761], ["N", 1.0, 0.3333, 0.4761], ["Ga", 0.1667, 0.6667, 0.4342], ["Ga", 0.3333, 1.0, 0.4342], ["Ga", 0.1667, 0.1667, 0.4342], ["Ga", 0.3333, 0.5, 0.4342], ["Ga", 0.5, 0.8333, 0.4342], ["Ga", 0.5, 0.3333, 0.4342], ["Ga", 0.6667, 0.6667, 0.4342], ["Ga", 0.8333, 1.0, 0.4342], ["Ga", 0.6667, 0.1667, 0.4342], ["Ga", 0.8333, 0.5, 0.4342], ["Ga", 0.0, 0.8333, 0.4342], ["Ga", 1.0, 0.3333, 0.4342], ["N", 0.0, 0.5, 0.4205], ["N", 0.1667, 0.8333, 0.4205], ["N", 0.0, 0.0, 0.4205], ["N", 0.1667, 0.3333, 0.4205], ["N", 0.3333, 0.6667, 0.4205], ["N", 0.3333, 0.1667, 0.4205], ["N", 0.5, 0.5, 0.4205], ["N", 0.6667, 0.8333, 0.4205], ["N", 0.5, 0.0, 0.4205], ["N", 0.6667, 0.3333, 0.4205], ["N", 0.8333, 0.6667, 0.4205], ["N", 0.8333, 0.1667, 0.4205], ["Ga", 0.0, 0.5, 0.3786], ["Ga", 0.1667, 0.8333, 0.3786], ["Ga", 0.0, 0.0, 0.3786], ["Ga", 0.1667, 0.3333, 0.3786], ["Ga", 0.3333, 0.6667, 0.3786], ["Ga", 0.3333, 0.1667, 0.3786], ["Ga", 0.5, 0.5, 0.3786], ["Ga", 0.6667, 0.8333, 0.3786], ["Ga", 0.5, 0.0, 0.3786], ["Ga", 0.6667, 0.3333, 0.3786], ["Ga", 0.8333, 0.6667, 0.3786], ["Ga", 0.8333, 0.1667, 0.3786], ["N", 0.1667, 0.6667, 0.3649], ["N", 0.3333, 1.0, 0.3649], ["N", 0.1667, 0.1667, 0.3649], ["N", 0.3333, 0.5, 0.3649], ["N", 0.5, 0.8333, 0.3649], ["N", 0.5, 0.3333, 0.3649], ["N", 0.6667, 0.6667, 0.3649], ["N", 0.8333, 1.0, 0.3649], ["N", 0.6667, 0.1667, 0.3649], ["N", 0.8333, 0.5, 0.3649], ["N", 0.0, 0.8333, 0.3649], ["N", 1.0, 0.3333, 0.3649], ["H", 0.3333, 1.0, 0.343], ["H", 0.1667, 0.1667, 0.343], ["H", 0.3333, 0.5, 0.343], ["H", 0.5, 0.8333, 0.343], ["H", 0.6667, 0.6667, 0.343], ["H", 0.6667, 0.1667, 0.343], ["H", 0.8333, 0.5, 0.343], ["H", 0.0, 0.8333, 0.343], ["H", 1.0, 0.3333, 0.343], ["Ga", 0.0021, 0.5041, 0.0018], ["Ga", 0.1742, 0.834, 0.9973], ["Ga", 0.9983, 0.9988, 0.0004], ["Ga", 0.1651, 0.3361, 0.9992], ["Ga", 0.332, 0.665, 0.0026], ["Ga", 0.3351, 0.1659, 0.0067], ["Ga", 0.5056, 0.5039, 0.0066], ["Ga", 0.6662, 0.8364, 0.9998], ["Ga", 0.5075, 0.0007, 0.0011], ["Ga", 0.6813, 0.3355, 0.997], ["Ga", 0.8386, 0.6724, 0.9968], ["Ga", 0.8347, 0.166, 0.9988], ["N", 0.168, 0.6688, 0.0152], ["N", 0.3398, 0.0029, 0.0142], ["N", 0.1688, 0.17, 0.0128], ["N", 0.3345, 0.4967, 0.0139], ["N", 0.4995, 0.8297, 0.0152], ["N", 0.5072, 0.3345, 0.0109], ["N", 0.671, 0.6704, 0.0137], ["N", 0.8331, 0.0012, 0.0146], ["N", 0.671, 0.1697, 0.0135], ["N", 0.834, 0.5047, 0.0135], ["N", 0.0079, 0.8363, 0.0126], ["N", 0.9998, 0.334, 0.0139], ["Ga", 0.1662, 0.6674, 0.0562], ["Ga", 0.3334, 0.9974, 0.0563], ["Ga", 0.1646, 0.1667, 0.0561], ["Ga", 0.3317, 0.4996, 0.0566], ["Ga", 0.5006, 0.8328, 0.0563], ["Ga", 0.503, 0.3335, 0.0566], ["Ga", 0.6703, 0.67, 0.0561], ["Ga", 0.833, 0.0007, 0.0557], ["Ga", 0.6681, 0.1674, 0.0553], ["Ga", 0.8335, 0.5013, 0.0551], ["Ga", 0.0014, 0.8331, 0.0546], ["Ga", 0.9989, 0.333, 0.0556], ["N", 0.0, 0.5, 0.0694], ["N", 0.1667, 0.8333, 0.0694], ["N", 0.0, 0.0, 0.0694], ["N", 0.1667, 0.3333, 0.0694], ["N", 0.3333, 0.6667, 0.0694], ["N", 0.3333, 0.1667, 0.0694], ["N", 0.5, 0.5, 0.0694], ["N", 0.6667, 0.8333, 0.0694], ["N", 0.5, 0.0, 0.0694], ["N", 0.6667, 0.3333, 0.0694], ["N", 0.8333, 0.6667, 0.0694], ["N", 0.8333, 0.1667, 0.0694], ["Ga", 0.0, 0.5, 0.1113], ["Ga", 0.1667, 0.8333, 0.1113], ["Ga", 0.0, 0.0, 0.1113], ["Ga", 0.1667, 0.3333, 0.1113], ["Ga", 0.3333, 0.6667, 0.1113], ["Ga", 0.3333, 0.1667, 0.1113], ["Ga", 0.5, 0.5, 0.1113], ["Ga", 0.6667, 0.8333, 0.1113], ["Ga", 0.5, 0.0, 0.1113], ["Ga", 0.6667, 0.3333, 0.1113], ["Ga", 0.8333, 0.6667, 0.1113], ["Ga", 0.8333, 0.1667, 0.1113], ["N", 0.1667, 0.6667, 0.125], ["N", 0.3333, 1.0, 0.125], ["N", 0.1667, 0.1667, 0.125], ["N", 0.3333, 0.5, 0.125], ["N", 0.5, 0.8333, 0.125], ["N", 0.5, 0.3333, 0.125], ["N", 0.6667, 0.6667, 0.125], ["N", 0.8333, 1.0, 0.125], ["N", 0.6667, 0.1667, 0.125], ["N", 0.8333, 0.5, 0.125], ["N", 0.0, 0.8333, 0.125], ["N", 1.0, 0.3333, 0.125], ["Ga", 0.1667, 0.6667, 0.1669], ["Ga", 0.3333, 1.0, 0.1669], ["Ga", 0.1667, 0.1667, 0.1669], ["Ga", 0.3333, 0.5, 0.1669], ["Ga", 0.5, 0.8333, 0.1669], ["Ga", 0.5, 0.3333, 0.1669], ["Ga", 0.6667, 0.6667, 0.1669], ["Ga", 0.8333, 1.0, 0.1669], ["Ga", 0.6667, 0.1667, 0.1669], ["Ga", 0.8333, 0.5, 0.1669], ["Ga", 0.0, 0.8333, 0.1669], ["Ga", 1.0, 0.3333, 0.1669], ["N", 0.0, 0.5, 0.1807], ["N", 0.1667, 0.8333, 0.1807], ["N", 0.0, 0.0, 0.1807], ["N", 0.1667, 0.3333, 0.1807], ["N", 0.3333, 0.6667, 0.1807], ["N", 0.3333, 0.1667, 0.1807], ["N", 0.5, 0.5, 0.1807], ["N", 0.6667, 0.8333, 0.1807], ["N", 0.5, 0.0, 0.1807], ["N", 0.6667, 0.3333, 0.1807], ["N", 0.8333, 0.6667, 0.1807], ["N", 0.8333, 0.1667, 0.1807], ["Ga", 0.0, 0.5, 0.2226], ["Ga", 0.1667, 0.8333, 0.2226], ["Ga", 0.0, 0.0, 0.2226], ["Ga", 0.1667, 0.3333, 0.2226], ["Ga", 0.3333, 0.6667, 0.2226], ["Ga", 0.3333, 0.1667, 0.2226], ["Ga", 0.5, 0.5, 0.2226], ["Ga", 0.6667, 0.8333, 0.2226], ["Ga", 0.5, 0.0, 0.2226], ["Ga", 0.6667, 0.3333, 0.2226], ["Ga", 0.8333, 0.6667, 0.2226], ["Ga", 0.8333, 0.1667, 0.2226], ["N", 0.1667, 0.6667, 0.2363], ["N", 0.3333, 1.0, 0.2363], ["N", 0.1667, 0.1667, 0.2363], ["N", 0.3333, 0.5, 0.2363], ["N", 0.5, 0.8333, 0.2363], ["N", 0.5, 0.3333, 0.2363], ["N", 0.6667, 0.6667, 0.2363], ["N", 0.8333, 1.0, 0.2363], ["N", 0.6667, 0.1667, 0.2363], ["N", 0.8333, 0.5, 0.2363], ["N", 0.0, 0.8333, 0.2363], ["N", 1.0, 0.3333, 0.2363], ["H", 0.3333, 1.0, 0.2582], ["H", 0.1667, 0.1667, 0.2582], ["H", 0.3333, 0.5, 0.2582], ["H", 0.5, 0.8333, 0.2582], ["H", 0.6667, 0.6667, 0.2582], ["H", 0.6667, 0.1667, 0.2582], ["H", 0.8333, 0.5, 0.2582], ["H", 0.0, 0.8333, 0.2582], ["H", 1.0, 0.3333, 0.2582], ["O", 0.3161, 0.142, 0.6419], ["Al", 0.6498, 0.0467, 0.8168], ["Al", 0.991, 0.7992, 0.6604], ["O", 0.9675, 0.5012, 0.7947], ["O", 0.8612, 0.451, 0.9126], ["O", 0.6407, 0.3136, 0.7758], ["O", 0.1463, 0.9336, 0.6812], ["O", 0.5469, 0.2251, 0.8774], ["O", 0.0131, 0.3394, 0.6925], ["O", 0.0201, 0.0878, 0.6878], ["O", 0.4978, 0.6821, 0.6886], ["O", 0.8067, 0.698, 0.8439], ["O", 0.4019, 0.94, 0.8691], ["O", 0.4753, 0.8355, 0.9192], ["N", 0.0091, 0.4038, 0.8609], ["O", 0.7396, 0.278, 0.6861], ["N", 0.1665, 0.5635, 0.9078], ["O", 0.6719, 0.1112, 0.9138], ["Al", 0.8353, 0.8426, 0.9448], ["O", 0.4844, 0.5292, 0.644], ["Al", 0.0057, 0.1735, 0.9417], ["O", 0.4181, 0.2092, 0.7456], ["O", 0.0962, 0.1274, 0.9157], ["Sc", 0.2994, 0.9481, 0.8299], ["Al", 0.1048, 0.0643, 0.8312], ["O", 0.2689, 0.3853, 0.8795], ["Al", 0.6917, 0.1229, 0.6651], ["Sc", 0.3293, 0.917, 0.6653], ["Al", 0.7869, 0.3539, 0.7998], ["O", 0.2981, 0.2247, 0.6925], ["O", 0.0056, 0.9649, 0.6406], ["O", 0.1401, 0.7888, 0.6402], ["Sc", 0.1106, 0.5649, 0.828], ["Al", 0.4857, 0.1365, 0.7754], ["Al", 0.6524, 0.9574, 0.9344], ["O", 0.3092, 0.0482, 0.7915], ["Sc", 0.2234, 0.141, 0.7701], ["Al", 0.2795, 0.4561, 0.7859], ["O", 0.0806, 0.1556, 0.7425], ["O", 0.3126, 0.6497, 0.9631], ["O", 0.2898, 0.1518, 0.8448], ["Al", 0.9505, 0.9943, 0.8927], ["O", 0.0679, 0.1156, 0.7986], ["N", 0.0236, 0.1095, 0.8611], ["O", 0.6478, 0.5957, 0.7898], ["Al", 0.4902, 0.6934, 0.6516], ["O", 0.6778, 0.3612, 0.6383], ["O", 0.2657, 0.763, 0.8141], ["Al", 0.3719, 0.5, 0.8492], ["O", 0.841, 0.1623, 0.9588], ["O", 0.8532, 0.6612, 0.6386], ["O", 0.9687, 0.8485, 0.8921], ["O", 0.8066, 0.9462, 0.9169], ["Al", 0.5736, 0.0818, 0.8796], ["O", 0.6572, 0.832, 0.6395], ["Al", 0.0573, 0.5154, 0.7617], ["O", 0.8424, 0.164, 0.6426], ["O", 0.4201, 0.6637, 0.8618], ["Al", 0.3749, 0.8272, 0.9495], ["O", 0.5233, 0.1038, 0.8163], ["Sc", 0.2268, 0.1918, 0.8823], ["Sc", 0.3531, 0.6611, 0.7183], ["Al", 0.9995, 0.5277, 0.8868], ["O", 0.9742, 0.0065, 0.9619], ["O", 0.6191, 0.5733, 0.7296], ["O", 0.7353, 0.353, 0.9588], ["Sc", 0.9709, 0.9473, 0.7251], ["Sc", 0.5131, 0.2314, 0.6636], ["O", 0.3157, 0.4648, 0.7161], ["Al", 0.0006, 0.3255, 0.6546], ["O", 0.9147, 0.7421, 0.7346], ["O", 0.2037, 0.6818, 0.7504], ["O", 0.5319, 0.9705, 0.9638], ["O", 0.1134, 0.3936, 0.7684], ["Al", 0.8081, 0.2697, 0.9296], ["O", 0.5934, 0.8829, 0.7993], ["Al", 0.3174, 0.1012, 0.7162], ["Sc", 0.6647, 0.0067, 0.733], ["Sc", 0.3489, 0.7474, 0.8852], ["O", 0.1366, 0.2975, 0.6426], ["O", 0.681, 0.8385, 0.9608], ["O", 0.1418, 0.3461, 0.9599], ["Sc", 0.8269, 0.9552, 0.666], ["O", 0.8042, 0.9484, 0.7521], ["Sc", 0.0783, 0.725, 0.7209], ["Al", 0.8732, 0.3328, 0.7131], ["O", 0.6946, 0.0713, 0.8551], ["Al", 0.6812, 0.5613, 0.8255], ["O", 0.9749, 0.2804, 0.9158], ["O", 0.5065, 0.4618, 0.8415], ["Al", 0.1554, 0.515, 0.9453], ["N", 0.8212, 0.2012, 0.8051], ["O", 0.8424, 0.811, 0.6881], ["O", 0.5192, 0.803, 0.7397], ["Al", 0.1588, 0.6419, 0.655], ["O", 0.7151, 0.4161, 0.8267], ["N", 0.5257, 0.0579, 0.6449], ["Sc", 0.1454, 0.2784, 0.7087], ["O", 0.7069, 0.0099, 0.6898], ["O", 0.9531, 0.4953, 0.7317], ["Al", 0.7841, 0.6434, 0.7075], ["Al", 0.1605, 0.0946, 0.6646], ["O", 0.2419, 0.8546, 0.9614], ["O", 0.0945, 0.9009, 0.8354], ["Al", 0.1159, 0.3901, 0.8897], ["Sc", 0.5489, 0.4285, 0.7618], ["O", 0.8309, 0.2068, 0.7402], ["Sc", 0.5149, 0.2732, 0.8409], ["O", 0.3541, 0.351, 0.78], ["N", 0.8391, 0.6795, 0.9566], ["O", 0.012, 0.5237, 0.9621], ["Sc", 0.3946, 0.8074, 0.778], ["O", 0.4279, 0.0698, 0.6947], ["O", 0.1694, 0.9766, 0.7363], ["O", 0.6745, 0.4909, 0.6841], ["O", 0.9417, 0.6436, 0.6856], ["O", 0.4051, 0.6265, 0.7762], ["Al", 0.8155, 0.5028, 0.659], ["Al", 0.8598, 0.5304, 0.9457], ["Sc", 0.9031, 0.2023, 0.846], ["Sc", 0.4875, 0.4985, 0.6918], ["N", 0.9918, 0.4841, 0.6441], ["O", 0.2284, 0.7222, 0.6908], ["O", 0.5114, 0.0107, 0.7589], ["O", 0.242, 0.47, 0.8224], ["Sc", 0.9409, 0.1686, 0.7715], ["Al", 0.9689, 0.7723, 0.8588], ["O", 0.0488, 0.6648, 0.8625], ["Sc", 0.6275, 0.7544, 0.7712], ["N", 0.335, 0.7007, 0.641]]}, "structure_after_r2scan": {"lattice_angstrom": [[9.567, 5.524, 0.0], [-9.567, 5.524, 0.0], [0.0, 0.0, 46.673]], "sites_fractional": [["Ga", 0.9947, 0.4964, 0.6021], ["Ga", 0.1614, 0.8253, 0.5997], ["Ga", 0.0011, 0.9957, 0.6007], ["Ga", 0.1655, 0.331, 0.6031], ["Ga", 0.3296, 0.6711, 0.6012], ["Ga", 0.3292, 0.1617, 0.6022], ["Ga", 0.4954, 0.5009, 0.6044], ["Ga", 0.6641, 0.8326, 0.5998], ["Ga", 0.5039, 0.006, 0.6048], ["Ga", 0.6668, 0.3356, 0.5994], ["Ga", 0.8313, 0.6649, 0.5993], ["Ga", 0.8318, 0.1649, 0.6005], ["N", 0.1602, 0.6606, 0.5863], ["N", 0.3317, 0.996, 0.5887], ["N", 0.1654, 0.1648, 0.588], ["N", 0.3299, 0.4995, 0.5885], ["N", 0.5006, 0.8393, 0.5873], ["N", 0.4946, 0.3329, 0.5889], ["N", 0.6625, 0.6636, 0.5876], ["N", 0.8348, 0.9992, 0.588], ["N", 0.6678, 0.1679, 0.5873], ["N", 0.8332, 0.4997, 0.5861], ["N", 0.9991, 0.8315, 0.5862], ["N", 0.9985, 0.3307, 0.5879], ["Ga", 0.1658, 0.6653, 0.5453], ["Ga", 0.334, 0.9996, 0.5464], ["Ga", 0.167, 0.1671, 0.5461], ["Ga", 0.3329, 0.4998, 0.5466], ["Ga", 0.4996, 0.8348, 0.546], ["Ga", 0.4987, 0.334, 0.5464], ["Ga", 0.6653, 0.6654, 0.5458], ["Ga", 0.8337, 0.0, 0.5457], ["Ga", 0.6663, 0.1661, 0.5457], ["Ga", 0.8343, 0.5, 0.5451], ["Ga", 0.0002, 0.8331, 0.545], ["Ga", 0.0005, 0.3336, 0.5461], ["N", 0.0, 0.5, 0.5318], ["N", 0.1667, 0.8333, 0.5318], ["N", 0.0, 0.0, 0.5318], ["N", 0.1667, 0.3333, 0.5318], ["N", 0.3333, 0.6667, 0.5318], ["N", 0.3333, 0.1667, 0.5318], ["N", 0.5, 0.5, 0.5318], ["N", 0.6667, 0.8333, 0.5318], ["N", 0.5, 0.0, 0.5318], ["N", 0.6667, 0.3333, 0.5318], ["N", 0.8333, 0.6667, 0.5318], ["N", 0.8333, 0.1667, 0.5318], ["Ga", 0.0, 0.5, 0.4899], ["Ga", 0.1667, 0.8333, 0.4899], ["Ga", 0.0, 0.0, 0.4899], ["Ga", 0.1667, 0.3333, 0.4899], ["Ga", 0.3333, 0.6667, 0.4899], ["Ga", 0.3333, 0.1667, 0.4899], ["Ga", 0.5, 0.5, 0.4899], ["Ga", 0.6667, 0.8333, 0.4899], ["Ga", 0.5, 0.0, 0.4899], ["Ga", 0.6667, 0.3333, 0.4899], ["Ga", 0.8333, 0.6667, 0.4899], ["Ga", 0.8333, 0.1667, 0.4899], ["N", 0.1667, 0.6667, 0.4761], ["N", 0.3333, 1.0, 0.4761], ["N", 0.1667, 0.1667, 0.4761], ["N", 0.3333, 0.5, 0.4761], ["N", 0.5, 0.8333, 0.4761], ["N", 0.5, 0.3333, 0.4761], ["N", 0.6667, 0.6667, 0.4761], ["N", 0.8333, 1.0, 0.4761], ["N", 0.6667, 0.1667, 0.4761], ["N", 0.8333, 0.5, 0.4761], ["N", 0.0, 0.8333, 0.4761], ["N", 1.0, 0.3333, 0.4761], ["Ga", 0.1667, 0.6667, 0.4342], ["Ga", 0.3333, 1.0, 0.4342], ["Ga", 0.1667, 0.1667, 0.4342], ["Ga", 0.3333, 0.5, 0.4342], ["Ga", 0.5, 0.8333, 0.4342], ["Ga", 0.5, 0.3333, 0.4342], ["Ga", 0.6667, 0.6667, 0.4342], ["Ga", 0.8333, 1.0, 0.4342], ["Ga", 0.6667, 0.1667, 0.4342], ["Ga", 0.8333, 0.5, 0.4342], ["Ga", 0.0, 0.8333, 0.4342], ["Ga", 1.0, 0.3333, 0.4342], ["N", 0.0, 0.5, 0.4205], ["N", 0.1667, 0.8333, 0.4205], ["N", 0.0, 0.0, 0.4205], ["N", 0.1667, 0.3333, 0.4205], ["N", 0.3333, 0.6667, 0.4205], ["N", 0.3333, 0.1667, 0.4205], ["N", 0.5, 0.5, 0.4205], ["N", 0.6667, 0.8333, 0.4205], ["N", 0.5, 0.0, 0.4205], ["N", 0.6667, 0.3333, 0.4205], ["N", 0.8333, 0.6667, 0.4205], ["N", 0.8333, 0.1667, 0.4205], ["Ga", 0.0, 0.5, 0.3786], ["Ga", 0.1667, 0.8333, 0.3786], ["Ga", 0.0, 0.0, 0.3786], ["Ga", 0.1667, 0.3333, 0.3786], ["Ga", 0.3333, 0.6667, 0.3786], ["Ga", 0.3333, 0.1667, 0.3786], ["Ga", 0.5, 0.5, 0.3786], ["Ga", 0.6667, 0.8333, 0.3786], ["Ga", 0.5, 0.0, 0.3786], ["Ga", 0.6667, 0.3333, 0.3786], ["Ga", 0.8333, 0.6667, 0.3786], ["Ga", 0.8333, 0.1667, 0.3786], ["N", 0.1667, 0.6667, 0.3649], ["N", 0.3333, 1.0, 0.3649], ["N", 0.1667, 0.1667, 0.3649], ["N", 0.3333, 0.5, 0.3649], ["N", 0.5, 0.8333, 0.3649], ["N", 0.5, 0.3333, 0.3649], ["N", 0.6667, 0.6667, 0.3649], ["N", 0.8333, 1.0, 0.3649], ["N", 0.6667, 0.1667, 0.3649], ["N", 0.8333, 0.5, 0.3649], ["N", 0.0, 0.8333, 0.3649], ["N", 1.0, 0.3333, 0.3649], ["H", 0.3333, 1.0, 0.343], ["H", 0.1667, 0.1667, 0.343], ["H", 0.3333, 0.5, 0.343], ["H", 0.5, 0.8333, 0.343], ["H", 0.6667, 0.6667, 0.343], ["H", 0.6667, 0.1667, 0.343], ["H", 0.8333, 0.5, 0.343], ["H", 0.0, 0.8333, 0.343], ["H", 1.0, 0.3333, 0.343], ["Ga", 0.0013, 0.5041, 0.0012], ["Ga", 0.1734, 0.8337, 0.9967], ["Ga", 0.9969, 0.998, 0.9997], ["Ga", 0.1639, 0.3361, 0.9985], ["Ga", 0.3315, 0.6651, 0.0018], ["Ga", 0.3341, 0.1655, 0.0062], ["Ga", 0.5053, 0.5046, 0.006], ["Ga", 0.6656, 0.8364, 0.9991], ["Ga", 0.5071, 0.0006, 0.0005], ["Ga", 0.6805, 0.3352, 0.9968], ["Ga", 0.8376, 0.6722, 0.9962], ["Ga", 0.834, 0.1659, 0.9983], ["N", 0.1677, 0.6686, 0.0149], ["N", 0.3392, 0.0026, 0.0139], ["N", 0.1678, 0.1698, 0.0125], ["N", 0.3338, 0.4967, 0.0136], ["N", 0.4991, 0.8296, 0.0149], ["N", 0.5065, 0.3347, 0.0111], ["N", 0.6707, 0.6709, 0.0136], ["N", 0.8324, 0.0012, 0.0144], ["N", 0.6705, 0.1694, 0.0134], ["N", 0.8339, 0.5048, 0.0135], ["N", 0.0075, 0.8365, 0.0124], ["N", 0.9992, 0.3341, 0.0137], ["Ga", 0.1661, 0.6673, 0.0558], ["Ga", 0.3335, 0.9973, 0.0559], ["Ga", 0.1643, 0.1667, 0.0557], ["Ga", 0.3315, 0.4996, 0.0562], ["Ga", 0.5005, 0.8328, 0.0559], ["Ga", 0.503, 0.3336, 0.0563], ["Ga", 0.6703, 0.6702, 0.0557], ["Ga", 0.8327, 0.0006, 0.0554], ["Ga", 0.668, 0.1673, 0.0551], ["Ga", 0.8337, 0.5015, 0.0549], ["Ga", 0.0014, 0.8331, 0.0543], ["Ga", 0.9986, 0.3331, 0.0553], ["N", 0.0, 0.5, 0.0694], ["N", 0.1667, 0.8333, 0.0694], ["N", 0.0, 0.0, 0.0694], ["N", 0.1667, 0.3333, 0.0694], ["N", 0.3333, 0.6667, 0.0694], ["N", 0.3333, 0.1667, 0.0694], ["N", 0.5, 0.5, 0.0694], ["N", 0.6667, 0.8333, 0.0694], ["N", 0.5, 0.0, 0.0694], ["N", 0.6667, 0.3333, 0.0694], ["N", 0.8333, 0.6667, 0.0694], ["N", 0.8333, 0.1667, 0.0694], ["Ga", 0.0, 0.5, 0.1113], ["Ga", 0.1667, 0.8333, 0.1113], ["Ga", 0.0, 0.0, 0.1113], ["Ga", 0.1667, 0.3333, 0.1113], ["Ga", 0.3333, 0.6667, 0.1113], ["Ga", 0.3333, 0.1667, 0.1113], ["Ga", 0.5, 0.5, 0.1113], ["Ga", 0.6667, 0.8333, 0.1113], ["Ga", 0.5, 0.0, 0.1113], ["Ga", 0.6667, 0.3333, 0.1113], ["Ga", 0.8333, 0.6667, 0.1113], ["Ga", 0.8333, 0.1667, 0.1113], ["N", 0.1667, 0.6667, 0.125], ["N", 0.3333, 1.0, 0.125], ["N", 0.1667, 0.1667, 0.125], ["N", 0.3333, 0.5, 0.125], ["N", 0.5, 0.8333, 0.125], ["N", 0.5, 0.3333, 0.125], ["N", 0.6667, 0.6667, 0.125], ["N", 0.8333, 1.0, 0.125], ["N", 0.6667, 0.1667, 0.125], ["N", 0.8333, 0.5, 0.125], ["N", 0.0, 0.8333, 0.125], ["N", 1.0, 0.3333, 0.125], ["Ga", 0.1667, 0.6667, 0.1669], ["Ga", 0.3333, 1.0, 0.1669], ["Ga", 0.1667, 0.1667, 0.1669], ["Ga", 0.3333, 0.5, 0.1669], ["Ga", 0.5, 0.8333, 0.1669], ["Ga", 0.5, 0.3333, 0.1669], ["Ga", 0.6667, 0.6667, 0.1669], ["Ga", 0.8333, 1.0, 0.1669], ["Ga", 0.6667, 0.1667, 0.1669], ["Ga", 0.8333, 0.5, 0.1669], ["Ga", 0.0, 0.8333, 0.1669], ["Ga", 1.0, 0.3333, 0.1669], ["N", 0.0, 0.5, 0.1807], ["N", 0.1667, 0.8333, 0.1807], ["N", 0.0, 0.0, 0.1807], ["N", 0.1667, 0.3333, 0.1807], ["N", 0.3333, 0.6667, 0.1807], ["N", 0.3333, 0.1667, 0.1807], ["N", 0.5, 0.5, 0.1807], ["N", 0.6667, 0.8333, 0.1807], ["N", 0.5, 0.0, 0.1807], ["N", 0.6667, 0.3333, 0.1807], ["N", 0.8333, 0.6667, 0.1807], ["N", 0.8333, 0.1667, 0.1807], ["Ga", 0.0, 0.5, 0.2226], ["Ga", 0.1667, 0.8333, 0.2226], ["Ga", 0.0, 0.0, 0.2226], ["Ga", 0.1667, 0.3333, 0.2226], ["Ga", 0.3333, 0.6667, 0.2226], ["Ga", 0.3333, 0.1667, 0.2226], ["Ga", 0.5, 0.5, 0.2226], ["Ga", 0.6667, 0.8333, 0.2226], ["Ga", 0.5, 0.0, 0.2226], ["Ga", 0.6667, 0.3333, 0.2226], ["Ga", 0.8333, 0.6667, 0.2226], ["Ga", 0.8333, 0.1667, 0.2226], ["N", 0.1667, 0.6667, 0.2363], ["N", 0.3333, 1.0, 0.2363], ["N", 0.1667, 0.1667, 0.2363], ["N", 0.3333, 0.5, 0.2363], ["N", 0.5, 0.8333, 0.2363], ["N", 0.5, 0.3333, 0.2363], ["N", 0.6667, 0.6667, 0.2363], ["N", 0.8333, 1.0, 0.2363], ["N", 0.6667, 0.1667, 0.2363], ["N", 0.8333, 0.5, 0.2363], ["N", 0.0, 0.8333, 0.2363], ["N", 1.0, 0.3333, 0.2363], ["H", 0.3333, 1.0, 0.2582], ["H", 0.1667, 0.1667, 0.2582], ["H", 0.3333, 0.5, 0.2582], ["H", 0.5, 0.8333, 0.2582], ["H", 0.6667, 0.6667, 0.2582], ["H", 0.6667, 0.1667, 0.2582], ["H", 0.8333, 0.5, 0.2582], ["H", 0.0, 0.8333, 0.2582], ["H", 1.0, 0.3333, 0.2582], ["O", 0.3161, 0.146, 0.6423], ["Al", 0.6381, 0.0452, 0.8171], ["Al", 0.9897, 0.8005, 0.6602], ["O", 0.9568, 0.4989, 0.7942], ["O", 0.8559, 0.4486, 0.9125], ["O", 0.6306, 0.3108, 0.7761], ["O", 0.1443, 0.9331, 0.6807], ["O", 0.5299, 0.2189, 0.8782], ["O", 0.0038, 0.3345, 0.6924], ["O", 0.0157, 0.0859, 0.688], ["O", 0.491, 0.681, 0.6889], ["O", 0.7969, 0.6968, 0.844], ["O", 0.3923, 0.9359, 0.8693], ["O", 0.4728, 0.8346, 0.9188], ["N", 0.0002, 0.4013, 0.8604], ["O", 0.7285, 0.2694, 0.6865], ["N", 0.1614, 0.5618, 0.9069], ["O", 0.6659, 0.111, 0.9137], ["Al", 0.8334, 0.8418, 0.9437], ["O", 0.4821, 0.5318, 0.6436], ["Al", 0.0015, 0.1716, 0.941], ["O", 0.4083, 0.2066, 0.746], ["O", 0.095, 0.1267, 0.9156], ["Sc", 0.2875, 0.945, 0.8299], ["Al", 0.0956, 0.0642, 0.8316], ["O", 0.262, 0.3838, 0.8789], ["Al", 0.686, 0.1168, 0.6654], ["Sc", 0.3263, 0.9173, 0.6656], ["Al", 0.7773, 0.3522, 0.7999], ["O", 0.2903, 0.2217, 0.693], ["O", 0.0038, 0.9658, 0.6406], ["O", 0.1371, 0.7883, 0.6398], ["Sc", 0.1003, 0.5626, 0.8275], ["Al", 0.475, 0.1342, 0.7755], ["Al", 0.6494, 0.9574, 0.9339], ["O", 0.2976, 0.0411, 0.7912], ["Sc", 0.2133, 0.138, 0.7704], ["Al", 0.2701, 0.4549, 0.7857], ["O", 0.0706, 0.1514, 0.7429], ["O", 0.3097, 0.6488, 0.9624], ["O", 0.2811, 0.1535, 0.8439], ["Al", 0.9481, 0.9957, 0.8927], ["O", 0.0578, 0.1127, 0.7989], ["N", 0.0173, 0.1106, 0.8615], ["O", 0.6373, 0.5944, 0.7899], ["Al", 0.4873, 0.6951, 0.652], ["O", 0.6766, 0.3633, 0.6381], ["O", 0.2533, 0.7603, 0.814], ["Al", 0.364, 0.4984, 0.8487], ["O", 0.838, 0.1618, 0.9586], ["O", 0.8513, 0.6645, 0.6381], ["O", 0.9558, 0.8437, 0.8932], ["O", 0.8049, 0.9513, 0.917], ["Al", 0.562, 0.0791, 0.88], ["O", 0.6543, 0.8329, 0.6395], ["Al", 0.0471, 0.5132, 0.7613], ["O", 0.8372, 0.163, 0.6425], ["O", 0.4168, 0.6627, 0.8614], ["Al", 0.3717, 0.8261, 0.9488], ["O", 0.5118, 0.1027, 0.8166], ["Sc", 0.2272, 0.1934, 0.8822], ["Sc", 0.3462, 0.6576, 0.7192], ["Al", 0.9933, 0.526, 0.8864], ["O", 0.9718, 0.0052, 0.9615], ["O", 0.6119, 0.5679, 0.7292], ["O", 0.7316, 0.3521, 0.9587], ["Sc", 0.9598, 0.9435, 0.7259], ["Sc", 0.5169, 0.2331, 0.6648], ["O", 0.3088, 0.4623, 0.7154], ["Al", 0.9949, 0.3246, 0.6547], ["O", 0.9077, 0.7393, 0.7345], ["O", 0.1942, 0.6804, 0.7504], ["O", 0.5284, 0.9691, 0.9633], ["O", 0.1052, 0.3931, 0.7678], ["Al", 0.8046, 0.2685, 0.9291], ["O", 0.581, 0.8823, 0.7994], ["Al", 0.3111, 0.0995, 0.7165], ["Sc", 0.656, 0.006, 0.7334], ["Sc", 0.3441, 0.7448, 0.8846], ["O", 0.1303, 0.2977, 0.6421], ["O", 0.6785, 0.8367, 0.9602], ["O", 0.1387, 0.3454, 0.9594], ["Sc", 0.824, 0.9539, 0.6664], ["O", 0.7944, 0.9461, 0.7526], ["Sc", 0.0751, 0.7287, 0.721], ["Al", 0.8647, 0.3289, 0.7131], ["O", 0.6826, 0.0702, 0.8553], ["Al", 0.6717, 0.5601, 0.8256], ["O", 0.9696, 0.2778, 0.9152], ["O", 0.4969, 0.4584, 0.841], ["Al", 0.1522, 0.5139, 0.9444], ["N", 0.8103, 0.1989, 0.8053], ["O", 0.8363, 0.8088, 0.6884], ["O", 0.5127, 0.8033, 0.7398], ["Al", 0.1562, 0.6418, 0.6553], ["O", 0.7059, 0.415, 0.8268], ["N", 0.5221, 0.0563, 0.6448], ["Sc", 0.1375, 0.2756, 0.7094], ["O", 0.7019, 0.0057, 0.6902], ["O", 0.9449, 0.493, 0.7309], ["Al", 0.7783, 0.64, 0.7076], ["Al", 0.159, 0.0947, 0.6652], ["O", 0.2381, 0.8538, 0.9606], ["O", 0.0838, 0.9005, 0.8364], ["Al", 0.1081, 0.3868, 0.8889], ["Sc", 0.5392, 0.4266, 0.7622], ["O", 0.8238, 0.2047, 0.7403], ["Sc", 0.507, 0.2716, 0.8408], ["O", 0.343, 0.3486, 0.7798], ["N", 0.8356, 0.6783, 0.956], ["O", 0.0091, 0.5227, 0.9617], ["Sc", 0.384, 0.8068, 0.778], ["O", 0.4227, 0.0688, 0.6951], ["O", 0.1606, 0.9735, 0.7357], ["O", 0.6709, 0.49, 0.6835], ["O", 0.9385, 0.6454, 0.6851], ["O", 0.3936, 0.6245, 0.775], ["Al", 0.8136, 0.5074, 0.6585], ["Al", 0.8559, 0.5288, 0.9454], ["Sc", 0.8925, 0.1988, 0.8461], ["Sc", 0.4818, 0.4986, 0.6919], ["N", 0.9885, 0.4845, 0.6438], ["O", 0.2238, 0.7208, 0.6909], ["O", 0.5003, 0.0089, 0.7587], ["O", 0.2345, 0.4708, 0.8222], ["Sc", 0.9306, 0.1644, 0.7718], ["Al", 0.9578, 0.7698, 0.8595], ["O", 0.0381, 0.6627, 0.8624], ["Sc", 0.618, 0.7552, 0.7719], ["N", 0.3326, 0.7029, 0.6408]]}, "definitions": "The barrier for holes is the channel's valence edge less the insulator's, and that for electrons is the insulator's conduction edge less the channel's. By our own rule, the glass's valence edge passes over one filled level for every 20 anions, which in oxides usually puts it 0.2 to 0.7 eV under the highest, and with nitrogen can put it further. Its conduction edge passes over up to as many empty levels that are spread over fewer than ten atoms.", "run_times": ["r²SCAN and HSE06 on the channel's crystal (4 atoms): 11 s on 16 vCPUs (Intel Xeon).", "melt, quench and vibrations of the glass with PET-MAD, 6 runs (119 atoms): 2,508 to 2,598 s each on 4 vCPUs (AMD EPYC).", "r²SCAN relaxation of the glass in the DFT code, 6 runs (119 atoms): 114 to 399 s each on 16 vCPUs (AMD EPYC).", "levels of the glass in the DFT code, once with HSE06 and twice with dielectric-dependent PBE0, 6 runs (119 atoms): 229 to 362 s each on 16 vCPUs (AMD EPYC).", "melt and quench of the insulator on the channel with PET-MAD, 10 runs (298 atoms): 1,165 to 2,798 s each on 16 vCPUs (AMD EPYC).", "r²SCAN relaxation of the stack in the DFT code, 10 runs (388 atoms): 379 to 977 s each on 16 vCPUs (AMD EPYC, Intel Xeon)."]}